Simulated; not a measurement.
{"formula": "TaPtGa", "space_group": "F-43m", "property": "point defect", "of": {"defect": "Ge on Ga's site"}, "method": {"name": "HSE06 supercell at one k-point, with the atoms held where r²SCAN left them after a search in PBEsol, and corrected for its size", "program": "VASP 6.6.1, with our DFT code for the band gap and the permittivities, and pydefect 0.10.1 for the correction"}, "notes": ["Charges from +1 to −1 were calculated, in a supercell of 48 atoms whose images lie 10.4 Å apart. There, at one mean-value k-point, away from Γ, VASP relaxed ten defect structures with PBEsol, and then, with r²SCAN, the best at each charge that the defect held. A relaxation stops, often at its first step in the second functional, once it is predicted to gain under 4 meV more in the first or 8 meV in the second, and that gain is counted. One that runs out of steps may have up to 50 meV left. The size correction (after Kumagai and Oba) uses a static permittivity of 24.", "Only the nearest neighbours are listed, so longer bonds may be left out.", "A shallow level's depth isn't the hybrid's own, since the model takes its mass and permittivity from the study in r²SCAN.", "The remaining notes are on the crystal's structure and ground state.", "In an intermetallic compound, boride, carbide or silicide of a transition metal, the gap in r²SCAN can be too wide as well as too narrow.", "With spin–orbit coupling a gap in r²SCAN is usually too narrow, so it needn't be nearer the real one than the gap without."], "caution": "Some of these results are doubtful; see the notes after them.", "structure": {"cell": {"a": 6.018}, "sites": [["Ta", "4a", 0, 0, 0], ["Pt", "4c", 0.25, 0.25, 0.25], ["Ga", "4b", 0.5, 0.5, 0.5]], "relaxed_in": "r²SCAN", "starting_structure": "a calculated one from the Open Quantum Materials Database"}, "values": {"host_band_gap_eV": 1.63, "stable_charges": [1, 0], "further_charges_may_be_stable": true, "transition_levels": [{"charges": "+1/0", "above_valence_band_eV": 1.63, "below_conduction_band_eV": 0.0, "kind": "shallow donor"}]}, "ground_state": {"method": "r²SCAN", "program": "our DFT code", "energy_above_hull_meV_per_atom": 0, "magnetic_order": "none"}, "notes_on_the_results": {"notes": ["VASP then ran HSE06 on two of the defect's structures and on the perfect cell, with the atoms held. Those are the states that were stable in r²SCAN or might become so, and the hybrid hasn't tested any other charge. The valence-band top is the perfect cell's highest level, moved by r²SCAN's step from its k-point to the true top, and the gap of 1.6 eV is HSE06's by our DFT code. These values leave out spin–orbit coupling, which narrows the ground state's gap by 0.16 eV.", "As the Fermi level rises through the gap, the defect's charge goes from +1 to 0. (+1/0) is shallow: no deeper state of its electron was found, and a hydrogen-like model with a calculated band mass of 0.24 free-electron masses binds it by under 0.01 eV. No negative state was found to be stable in the gap.", "Counting from the valence-band top, the study from r²SCAN's energies, in the same gap, has (+1/0) shallow, under 0.01 eV from the conduction-band bottom by a hydrogen-like model.", "At a charge of +1, it has 4 Pt at 2.59 Å and 6 Ta at 3.03 Å, where Ga had 4 Pt at 2.61 Å and 6 Ta at 3.01 Å.", "In HSE06 some of the charge is in a band at a charge of 0, so that state is left out.", "This method can miss carriers that trap themselves on low-spin Co in its oxides, so it may miss one on Pt here, and a shallow level may in truth be deep. At a charge of −1 the extra electrons spread widely from each of the search's usual starting structures that settled in PBEsol, whose conduction band lies too low. So four distorted starting structures were relaxed again at a k-point where that band lies 0.51 eV higher. None gave a settled structure with those electrons localised in the gap. A DX centre isn't ruled out.", "These further numbers aren't settled. A state at a charge of 0 isn't counted, since some of the charge is in a band. If it is counted, then by HSE06's own states, at +1 and 0, (+1/0) lies 0.11 eV inside the conduction band. The energy of so spread an electron depends on the cell. At its one k-point, the perfect crystal's lowest empty level lies 0.37 eV above the conduction-band bottom, and the electron gains up to 0.15 eV by exchange with itself."], "on_the_method": {"known_error": "Twenty donors' levels were 0.13 eV from measured ones on average, but the eight deeper than 0.1 eV were 0.3 off and the worst 1.2."}}, "run_times": {"this_property": ["Our DFT code, r²SCAN single point (3 atoms, 6×6×6 k-mesh): 5 s on 4 vCPUs (Intel Xeon).", "Our DFT code, HSE06 single point with band energies (3 atoms, 7×7×7 k-mesh, bands at 3 k-points): 15 s on 16 vCPUs (AMD EPYC).", "Our DFT code, r²SCAN single point with band energies (3 atoms, 7×7×7 k-mesh, bands at 4 k-points): 6 s on 4 vCPUs (Intel Xeon).", "Our DFT code, r²SCAN DFPT Γ-point phonons, permittivity and Born charges with their ground state (3 atoms, 432 k-points, 1,024-point k-mesh for the density and further k-points of its own for the field's response): 24 s on 4 vCPUs (AMD EPYC).", "pydefect, finite-size charge corrections, 10 runs: 2 to 4 s each on 4 vCPUs, summing to 27 s.", "Its runs, timed or not, include those on the perfect crystal, and the semilocal search for the defect's structures."]}}